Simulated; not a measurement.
{"formula": "Sr6AgIn5", "space_group": "Cmmm", "property": "relaxed structure and formation energy", "method": {"name": "r²SCAN", "program": "dft", "known_error": "On alloys and other crystals with few anions or none in our tests, it missed measured formation enthalpies by 0.05 eV per atom and volumes by 1.5% on average. Its competing phases and elements may have used any of our builds. Put on one zero, their energies agreed within 0.13 meV per atom in nine of ten, but about one magnetic run in fifty ended in another state."}, "notes": ["A learned potential took the relaxation's first steps, and DFT finished it. No distortion of lower symmetry was looked for, except any that an order of spins or orbitals brings, so the crystal may be unstable against one.", "The hull is built from a list of measured and predicted phases of these elements, in the same method. Most of those were relaxed by a learned potential and then loosely by DFT, which in a few left the potential's cell as it was.", "In our tests the cohesive energies of 22 transition metals missed by 0.4 eV per atom on average, and a compound carries its elements' errors in proportion.", "The states at the Fermi level are averaged over about 0.1 eV.", "A label such as Sr1 counts that element's sites, in the structure's order.", "The formation energy is relative to fcc Sr (ferromagnetic in r²SCAN, unlike the real metal; the moments lower that metal by about 8 meV per Sr atom), fcc Ag and tetragonal In.", "Our list of phases has no other structure of this formula, so none was compared."], "structure": {"cell": {"a": 5.65, "b": 16.979, "c": 8.212}, "sites": [["Sr", "4k", 0, 0, 0.2436], ["Sr", "8n", 0, 0.3375, 0.249], ["Ag", "2b", 0.5, 0, 0], ["In", "2c", 0.5, 0, 0.5], ["In", "4i", 0, 0.1746, 0], ["In", "4j", 0, 0.1688, 0.5]], "relaxed_in": "r²SCAN", "before_relaxation": {"source": "a calculated one from the Alexandria database", "space_group": "Cmmm", "cell": {"a": 5.673, "b": 17.097, "c": 8.23}, "sites": [["Sr", "4k", 0, 0, 0.2441], ["Sr", "8n", 0, 0.3372, 0.2495], ["Ag", "2b", 0.5, 0, 0], ["In", "2c", 0.5, 0, 0.5], ["In", "4i", 0, 0.175, 0], ["In", "4j", 0, 0.1679, 0.5]]}}, "values": {"formation_energy_eV_per_atom": -0.485, "energy_above_hull_meV_per_atom": 33, "cohesive_energy_eV_per_atom": 2.62, "band_gap_eV": 0.0, "states_at_fermi_level_per_eV_per_atom": 0.62, "unenhanced_sommerfeld_coefficient_mJ_per_K2_per_mol_of_atoms": 1.46, "density_g_per_cm3": 5.09, "volume_Å3_per_atom": 32.82, "magnetic_order": "none", "dimensions_of_bonding": 3, "is_polar": false, "nearest_neighbours_Å": {"Sr–Ag": 3.43, "Sr–In": 3.44}, "neighbours": {"Sr1": "2 Ag at 3.46 Å, 6 In (2 at 3.52, 2 at 3.56 and 2 at 3.58 Å) and 5 Sr (4 at 3.95 and 1 at 4.00 Å)", "Sr2": "1 Ag at 3.43 Å, 7 In at 3.44 to 3.53 Å and 6 Sr at 3.95 to 4.12 Å", "Ag": "8 Sr (4 at 3.43 and 4 at 3.46 Å) [cube]", "In1": "8 Sr (4 at 3.44 and 4 at 3.52 Å)", "In2": "8 Sr (2 at 3.44, 4 at 3.49 and 2 at 3.58 Å)", "In3": "8 Sr (4 at 3.50, 2 at 3.53 and 2 at 3.56 Å)"}, "shortest_distances_of_other_pairs_Å": {"In–In": 3.81}, "lowest_mixture_of_other_formulas": [{"formula": "SrIn", "space_group": "Fdd2", "share_of_atoms": 0.833, "formation_energy_eV_per_atom": -0.564, "structure_is_from": "the Materials Project"}, {"formula": "SrAg", "space_group": "Pnma", "share_of_atoms": 0.167, "formation_energy_eV_per_atom": -0.289, "structure_is_from": "the Materials Project"}], "energy_above_that_mixture_meV_per_atom": 33}, "notes_on_the_results": {"notes": ["The relaxed crystal is itself among the listed phases, one from Alexandria.", "No lower state came from starting with parallel or opposed spins."]}, "run_times": {"relaxation_and_ground_state": ["The learned potential PET-MAD, first guess at the structure, which DFT may not use (12 atoms): 11 s on 4 vCPUs (AMD EPYC).", "r²SCAN single point, 3 runs (12 atoms): from 19 s (120 k-points, light settings) to 25 s (24 k-points, spin-polarised) on 4 vCPUs (AMD EPYC), summing to 65 s.", "r²SCAN single point, 8 runs: from 10 s (12 atoms, 120 k-points, spin-polarised, light settings) to 42 s (24 atoms, 60 k-points, spin-polarised, light settings) on 16 vCPUs (AMD EPYC), summing to 2.8 min.", "r²SCAN relaxation (12 atoms, 120 k-points, 4 steps): 13 s on 16 vCPUs (AMD EPYC).", "r²SCAN single point with band energies (12 atoms, 144 k-points, bands at 118 k-points): 16 s on 16 vCPUs (AMD EPYC).", "Together these used 58 vCPU-minutes."]}}